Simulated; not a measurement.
{"formula": "ZrCoNiSn", "space_group": "F-43m", "property": "magnetic moments under pressure", "method": {"name": "r²SCAN, from cells of slightly less and more volume with the shape and atoms relaxed, at 0 K", "program": "dft", "known_error": "In our tests of r²SCAN on three strongly magnetic metals, the net moment's fall with pressure was within 12% of the measured one in two of them, but three times too small in YFe₂, and in 29 crystals whose d ln m/d ln V was 1 or more, another meta-GGA found no magnetic order in half, and typically differed by a factor of two in the rest."}, "notes": ["The values leave out spin–orbit coupling.", "The remaining notes are on the crystal's structure and ground state.", "r²SCAN puts the magnetic metals Cr, Fe and Co too low in energy beside many of their compounds, so one that has been made can seem unstable, most of all where that element is among its competing phases.", "r²SCAN can give a metal moments that are too large, or that the real one lacks, and can choose the wrong order."], "caution": "The crystal's structure or ground state is in some doubt; see the notes after the results.", "values": {"log_moment_slope_with_log_volume": 0.94, "hydrostatic_bulk_modulus_GPa": 151}, "structure": {"cell": {"a": 6.287}, "sites": [["Zr", "4a", 0, 0, 0], ["Co", "4c", 0.25, 0.25, 0.25], ["Ni", "4d", 0.75, 0.75, 0.75], ["Sn", "4b", 0.5, 0.5, 0.5]], "relaxed_in": "r²SCAN", "starting_structure": "a calculated one from the Open Quantum Materials Database"}, "ground_state": {"method": "r²SCAN", "program": "dft", "energy_above_hull_meV_per_atom": 165, "magnetic_order": "antiferromagnetic"}, "notes_on_the_results": {"notes": ["With 2% less and more volume (steps of 0.02 in ln V), and the shape and atoms relaxed, in the same magnetic order, the pressure changes by +3.15 and −2.88 GPa, which is a bulk modulus of 151 GPa.", "The integral of the spin density's size, which is 0.49 μB per atom, changes by −1.92% when squeezed and by +1.86% when stretched, so d ln m/d ln V is 0.94.", "The remaining notes are on the crystal's structure and ground state.", "In its magnetic order, a distortion strains the crystal by up to 0.3% and shifts atoms by up to 0.02 Å, which is averaged out in the structure that is given."]}, "run_times": {"this_property": ["r²SCAN relaxation in a fixed cell, 5 runs (8 atoms, 864 k-points, spin-polarised): from 11 s (1 step) to 39 s (3 steps) on 16 vCPUs (Intel Xeon), summing to 2.5 min."]}}